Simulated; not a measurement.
{"formula": "BaAsTeO6", "space_group": "P312", "property": "electric field gradients and quadrupole couplings", "method": {"name": "r²SCAN", "program": "dft", "known_error": "In our tests on 74 crystals, none a known magnet or with a U, 83 quadrupole couplings lay typically 10% from the measured ones, but small ones can be far off, and in four salts with nearly degenerate d orbitals Fe's Mössbauer splittings were mostly 1.6 to 3 times too large."}, "notes": ["The gradients are for atoms at rest. Vzz is the tensor's principal value of largest size. A coupling is the size of eQVzz/h, for the isotope's tabulated quadrupole moment Q (Stone, IAEA, INDC(NDS)-0833, 2021).", "Spin–orbit coupling is left out, which can move the gradients at and beside Te. In our tests it moved some heavy elements' by next to nothing, and Bi's in Bi₂Se₃ by over half.", "The gradients are those of the magnetic state, whose order, uneven filling of the orbitals or slight distortion can give a site a gradient or an asymmetry that the structure's symmetry forbids. Where it makes a site's atoms differ, the largest is given. An NQR line leaves out the hyperfine field of that order, which would split it.", "The remaining notes are on the crystal's structure and ground state.", "Without a U, r²SCAN can turn an insulating oxide or halide with moments into a metal.", "r²SCAN can give a metal moments that are too large, or that the real one lacks, and can choose the wrong order."], "caution": "Some of these results are doubtful; see the notes after them.", "values": {"sites": {"Ba": {"Vzz_1e21_V_per_m2": -12.8, "asymmetry": 0.0, "isotope": "137Ba", "quadrupole_coupling_size_MHz": 72.8, "highest_NQR_line_MHz": 36.4}, "As": {"Vzz_1e21_V_per_m2": 0.44, "asymmetry": 0.0, "Vzz_axis": "along c", "isotope": "75As", "quadrupole_coupling_size_MHz": 3.32, "highest_NQR_line_MHz": 1.66}, "Te": {"Vzz_1e21_V_per_m2": 2.3, "asymmetry": 0.0}, "O": {"Vzz_1e21_V_per_m2": 10.9, "asymmetry": 0.74, "isotope": "17O", "quadrupole_coupling_size_MHz": 6.73, "highest_NQR_line_MHz": 1.86}}}, "structure": {"cell": {"a": 5.251, "c": 5.765}, "sites": [["Ba", "1a", 0, 0, 0], ["As", "1d", "1/3", "2/3", 0.5], ["Te", "1f", "2/3", "1/3", 0.5], ["O", "6l", 0.0291, 0.4009, 0.6879]], "relaxed_in": "r²SCAN", "starting_structure": "a calculated one from the Alexandria database"}, "ground_state": {"method": "r²SCAN", "program": "dft", "energy_above_hull_meV_per_atom": 154, "magnetic_order": "ferromagnetic", "kind_of_order_is_decided_in_this_method": false}, "notes_on_the_results": {"notes": ["By Löwdin's projections, As's p orbital along the axis of Vzz holds 0.65 electrons, and the two across it 0.67 each on average. These counts move charge from anions to cations, so they compare only between sites with like neighbours, and to about 0.03 electron. In our tests an imbalance of under 0.2 electron followed the gradient poorly.", "At Ba, Te and O, a coarser mesh of k-points may change the gradient by up to a quarter, or by 0.04 × 10²¹ V/m² where it is small.", "The remaining notes are on the crystal's structure and ground state.", "The magnetic order is undecided, since no order with opposed spins was tried.", "By the formula's charges, its Te has a partly filled s shell, so in the real crystal those ions may split into two valences, and have no moments. In our tests the lowest forms of BaBiO₃, SrBiO₃ and BiO₂ had two Bi sites and no moments."]}, "run_times": {"this_property": ["r²SCAN single point with electric field gradients, 2 runs (9 atoms, spin-polarised): 45 s (1,584 k-points) and 92 s (3,584 k-points) on 16 vCPUs (AMD EPYC).", "r²SCAN single point (9 atoms, 900 k-points, spin-polarised): 31 s on 16 vCPUs (AMD EPYC).", "Together these used 45 vCPU-minutes."]}}